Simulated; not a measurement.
{"formula": "KNdW2O8", "space_group": "C2/m", "property": "infrared spectrum", "method": {"name": "r²SCAN, from the harmonic vibrations at Γ and the Born charges", "program": "our DFT code", "known_error": "In our tests of r²SCAN on 200 measured infrared and Raman lines of 41 crystals, half of the frequencies were within 1.6% and nine in ten within 7%, soft ones worst, but no intensity was compared with a measurement; none of those tests used our PAW files with 4f in the core."}, "notes": ["By symmetry, the optical modes are 19Ag + 17Bg, seen in Raman spectra alone; and 14Au + 19Bu, seen in infrared spectra alone.", "Only a few kinds of bond are examined in naming a mode's motion, so it may also stretch others.", "The lines are at their harmonic, transverse frequencies. Stability away from Γ wasn't calculated. Intensities are areas, averaged over directions and for a mole of the formula as it's written. A relative one has the largest as 100, and is null where symmetry forbids the line. Brackets give the direction of the field that is absorbed. Only the main shares of the kinetic energy are given.", "The values leave out spin–orbit coupling.", "The remaining notes are on the crystal's structure and ground state.", "Nd is calculated as trivalent, with its 4f electrons held in the core, so their moment and levels are left out. Its PAW file is pslibrary's, regenerated with an added f projector that was set by agreement with VASP.", "The gap in r²SCAN is usually too narrow, but the 4f levels that are left out, above all Pr's and Tb's, can really lie inside a wide gap, and make the real one narrower still.", "The ground state's values with spin–orbit coupling are our DFT code's without it, plus the changes that VASP finds in r²SCAN, since our DFT code can't add it with our PAW files that hold 4f electrons in the core."], "structure": {"cell": {"a": 10.217, "b": 10.813, "c": 7.51, "beta": 126.16}, "sites": [["K", "4i", 0.1885, 0, 0.5253], ["Nd", "4g", 0, 0.1957, 0], ["W", "4h", 0, 0.3352, 0.5], ["W", "4i", 0.2996, 0, 0.0558], ["O", "4i", 0.0768, 0, 0.896], ["O", "4i", 0.4846, 0, 0.6584], ["O", "8j", 0.0453, 0.2359, 0.3553], ["O", "8j", 0.1695, 0.373, 0.0659], ["O", "8j", 0.2185, 0.3742, 0.736]], "relaxed_in": "r²SCAN", "starting_structure": "a measured one from the Crystallography Open Database"}, "values": {"infrared_active_lines": 33, "strongest_line_cm-1": 585, "its_intensity_km_per_mol": 2326, "total_intensity_km_per_mol": 10292, "highest_polar_longitudinal_frequency_cm-1": 954, "lines": [{"frequency_cm-1": 57, "symmetry": "Bg", "relative_intensity": null, "raman_active": true, "kinetic_energy": "Nd 34%, W 26%, O 21%"}, {"frequency_cm-1": 74, "symmetry": "Bg", "relative_intensity": null, "raman_active": true, "kinetic_energy": "K 48%, W 34%"}, {"frequency_cm-1": 84, "symmetry": "Ag", "relative_intensity": null, "raman_active": true, "kinetic_energy": "W 58%, Nd 32%"}, {"frequency_cm-1": 88, "symmetry": "Bg", "relative_intensity": null, "raman_active": true, "kinetic_energy": "W 57%, Nd 25%"}, {"frequency_cm-1": 101, "symmetry": "Bu (⊥ b)", "relative_intensity": 0, "raman_active": false, "kinetic_energy": "W 63%, O 16%"}, {"frequency_cm-1": 103, "symmetry": "Au (∥ b)", "relative_intensity": 0, "raman_active": false, "kinetic_energy": "K 80%"}, {"frequency_cm-1": 110, "symmetry": "Bg", "relative_intensity": null, "raman_active": true, "kinetic_energy": "W 48%, Nd 34%, O 17%"}, {"frequency_cm-1": 119, "symmetry": "Bg", "relative_intensity": null, "raman_active": true, "kinetic_energy": "O 54%, Nd 35%"}, {"frequency_cm-1": 120, "symmetry": "Au (∥ b)", "relative_intensity": 6, "raman_active": false, "kinetic_energy": "W 48%, Nd 30%"}, {"frequency_cm-1": 123, "symmetry": "Bu (⊥ b)", "relative_intensity": 3, "raman_active": false, "kinetic_energy": "Nd 51%, W 23%"}, {"frequency_cm-1": 123, "symmetry": "Ag", "relative_intensity": null, "raman_active": true, "kinetic_energy": "W 58%, K 28%"}, {"frequency_cm-1": 135, "symmetry": "Ag", "relative_intensity": null, "raman_active": true, "kinetic_energy": "K 41%, W 35%, Nd 15%"}, {"frequency_cm-1": 136, "symmetry": "Bu (⊥ b)", "relative_intensity": 4, "raman_active": false, "kinetic_energy": "K 54%, Nd 20%, W 16%"}, {"frequency_cm-1": 149, "symmetry": "Bg", "relative_intensity": null, "raman_active": true, "kinetic_energy": "W 30%, Nd 29%, O 22%"}, {"frequency_cm-1": 151, "symmetry": "Ag", "relative_intensity": null, "raman_active": true, "kinetic_energy": "K 57%, Nd 26%"}, {"frequency_cm-1": 151, "symmetry": "Bu (⊥ b)", "relative_intensity": 11, "raman_active": false, "kinetic_energy": "Nd 46%, K 27%, W 19%"}, {"frequency_cm-1": 156, "symmetry": "Au (∥ b)", "relative_intensity": 4, "raman_active": false, "kinetic_energy": "W 40%, Nd 38%, O 19%"}, {"frequency_cm-1": 163, "symmetry": "Bu (⊥ b)", "relative_intensity": 0, "raman_active": false, "kinetic_energy": "O 67%, W 18%"}, {"frequency_cm-1": 167, "symmetry": "Bu (⊥ b)", "relative_intensity": 11, "raman_active": false, "kinetic_energy": "K 57%, O 25%"}, {"frequency_cm-1": 173, "symmetry": "Ag", "relative_intensity": null, "raman_active": true, "kinetic_energy": "K 45%, W 21%, Nd 18%"}, {"frequency_cm-1": 174, "symmetry": "Bg", "relative_intensity": null, "raman_active": true, "kinetic_energy": "O 90%"}, {"frequency_cm-1": 192, "symmetry": "Ag", "relative_intensity": null, "raman_active": true, "kinetic_energy": "W 49%, O 27%, K 20%"}, {"frequency_cm-1": 197, "symmetry": "Au (∥ b)", "relative_intensity": 2, "raman_active": false, "kinetic_energy": "O 98%"}, {"frequency_cm-1": 198, "symmetry": "Bg", "relative_intensity": null, "raman_active": true, "kinetic_energy": "O 86%"}, {"frequency_cm-1": 213, "symmetry": "Bu (⊥ b)", "relative_intensity": 0, "raman_active": false, "kinetic_energy": "O 50%, W 35%"}, {"frequency_cm-1": 221, "symmetry": "Bg", "relative_intensity": null, "raman_active": true, "kinetic_energy": "O 52%, W 32%, Nd 16%"}, {"frequency_cm-1": 225, "symmetry": "Au (∥ b)", "relative_intensity": 2, "raman_active": false, "kinetic_energy": "O 92%"}, {"frequency_cm-1": 241, "symmetry": "Ag", "relative_intensity": null, "raman_active": true, "kinetic_energy": "O 83%"}, {"frequency_cm-1": 246, "symmetry": "Bu (⊥ b)", "relative_intensity": 1, "raman_active": false, "kinetic_energy": "O 64%, W 27%"}, {"frequency_cm-1": 255, "symmetry": "Au (∥ b)", "relative_intensity": 2, "raman_active": false, "kinetic_energy": "O 97%"}, {"frequency_cm-1": 264, "symmetry": "Bg", "relative_intensity": null, "raman_active": true, "kinetic_energy": "O 79%, W 17%"}, {"frequency_cm-1": 286, "symmetry": "Bu (⊥ b)", "relative_intensity": 11, "raman_active": false, "kinetic_energy": "O 79%, W 20%"}, {"frequency_cm-1": 289, "symmetry": "Ag", "relative_intensity": null, "raman_active": true, "kinetic_energy": "O 91%"}, {"frequency_cm-1": 308, "symmetry": "Bg", "relative_intensity": null, "raman_active": true, "kinetic_energy": "O 98%"}, {"frequency_cm-1": 323, "symmetry": "Bu (⊥ b)", "relative_intensity": 6, "raman_active": false, "kinetic_energy": "O 95%"}, {"frequency_cm-1": 330, "symmetry": "Au (∥ b)", "relative_intensity": 17, "raman_active": false, "kinetic_energy": "O 94%"}, {"frequency_cm-1": 333, "symmetry": "Ag", "relative_intensity": null, "raman_active": true, "kinetic_energy": "O 95%"}, {"frequency_cm-1": 355, "symmetry": "Ag", "relative_intensity": null, "raman_active": true, "kinetic_energy": "O 89%"}, {"frequency_cm-1": 360, "symmetry": "Au (∥ b)", "relative_intensity": 0, "raman_active": false, "kinetic_energy": "O 94%"}, {"frequency_cm-1": 361, "symmetry": "Bu (⊥ b)", "relative_intensity": 4, "raman_active": false, "kinetic_energy": "O 95%"}, {"frequency_cm-1": 380, "symmetry": "Bg", "relative_intensity": null, "raman_active": true, "kinetic_energy": "O 96%"}, {"frequency_cm-1": 384, "symmetry": "Bu (⊥ b)", "relative_intensity": 33, "raman_active": false, "kinetic_energy": "O 80%, W 19%"}, {"frequency_cm-1": 386, "symmetry": "Au (∥ b)", "relative_intensity": 37, "raman_active": false, "kinetic_energy": "O 90%"}, {"frequency_cm-1": 395, "symmetry": "Bg", "relative_intensity": null, "raman_active": true, "kinetic_energy": "O 94%"}, {"frequency_cm-1": 396, "symmetry": "Bu (⊥ b)", "relative_intensity": 6, "raman_active": false, "kinetic_energy": "O 97%"}, {"frequency_cm-1": 399, "symmetry": "Au (∥ b)", "relative_intensity": 0, "raman_active": false, "kinetic_energy": "O 99%"}, {"frequency_cm-1": 401, "symmetry": "Ag", "relative_intensity": null, "raman_active": true, "kinetic_energy": "O 98%"}, {"frequency_cm-1": 412, "symmetry": "Ag", "relative_intensity": null, "raman_active": true, "kinetic_energy": "O 92%"}, {"frequency_cm-1": 438, "symmetry": "Ag", "relative_intensity": null, "raman_active": true, "kinetic_energy": "O 95%"}, {"frequency_cm-1": 461, "symmetry": "Bu (⊥ b)", "relative_intensity": 10, "raman_active": false, "kinetic_energy": "O 95%"}, {"frequency_cm-1": 482, "symmetry": "Au (∥ b)", "relative_intensity": 0, "raman_active": false, "kinetic_energy": "O 100%"}, {"frequency_cm-1": 484, "symmetry": "Bg", "relative_intensity": null, "raman_active": true, "kinetic_energy": "O 99%"}, {"frequency_cm-1": 531, "symmetry": "Ag", "relative_intensity": null, "raman_active": true, "kinetic_energy": "O 100%"}, {"frequency_cm-1": 585, "symmetry": "Bu (⊥ b)", "relative_intensity": 100, "raman_active": false, "kinetic_energy": "O 90%", "motion": "stretches W–O"}, {"frequency_cm-1": 593, "symmetry": "Bg", "relative_intensity": null, "raman_active": true, "kinetic_energy": "O 95%", "motion": "stretches W–O"}, {"frequency_cm-1": 622, "symmetry": "Ag", "relative_intensity": null, "raman_active": true, "kinetic_energy": "O 95%", "motion": "stretches W–O"}, {"frequency_cm-1": 649, "symmetry": "Bu (⊥ b)", "relative_intensity": 5, "raman_active": false, "kinetic_energy": "O 98%", "motion": "stretches W–O"}, {"frequency_cm-1": 706, "symmetry": "Ag", "relative_intensity": null, "raman_active": true, "kinetic_energy": "O 96%", "motion": "stretches W–O"}, {"frequency_cm-1": 714, "symmetry": "Bu (⊥ b)", "relative_intensity": 24, "raman_active": false, "kinetic_energy": "O 94%", "motion": "stretches W–O"}, {"frequency_cm-1": 726, "symmetry": "Au (∥ b)", "relative_intensity": 2, "raman_active": false, "kinetic_energy": "O 96%", "motion": "stretches W–O"}, {"frequency_cm-1": 744, "symmetry": "Ag", "relative_intensity": null, "raman_active": true, "kinetic_energy": "O 93%", "motion": "stretches W–O"}, {"frequency_cm-1": 811, "symmetry": "Bg", "relative_intensity": null, "raman_active": true, "kinetic_energy": "O 90%", "motion": "stretches W–O"}, {"frequency_cm-1": 814, "symmetry": "Bu (⊥ b)", "relative_intensity": 65, "raman_active": false, "kinetic_energy": "O 90%", "motion": "stretches W–O"}, {"frequency_cm-1": 816, "symmetry": "Bg", "relative_intensity": null, "raman_active": true, "kinetic_energy": "O 90%", "motion": "stretches W–O"}, {"frequency_cm-1": 834, "symmetry": "Au (∥ b)", "relative_intensity": 41, "raman_active": false, "kinetic_energy": "O 92%", "motion": "stretches W–O"}, {"frequency_cm-1": 896, "symmetry": "Ag", "relative_intensity": null, "raman_active": true, "kinetic_energy": "O 98%", "motion": "stretches W–O"}, {"frequency_cm-1": 903, "symmetry": "Bu (⊥ b)", "relative_intensity": 12, "raman_active": false, "kinetic_energy": "O 97%", "motion": "stretches W–O"}, {"frequency_cm-1": 908, "symmetry": "Au (∥ b)", "relative_intensity": 22, "raman_active": false, "kinetic_energy": "O 98%", "motion": "stretches W–O"}, {"frequency_cm-1": 930, "symmetry": "Ag", "relative_intensity": null, "raman_active": true, "kinetic_energy": "O 96%", "motion": "stretches W–O"}]}, "ground_state": {"method": "r²SCAN", "program": "our DFT code", "energy_above_hull_meV_per_atom": 0, "magnetic_order_without_4f_moments": "none"}, "notes_on_the_results": {"notes": ["The Born charges, as means over directions and each element's atoms, are 1.29 for K, 4.89 for Nd, 5.31 for W and −2.10 for O. A line's dipole needn't follow from the mean Born charges, since their principal values run from 4.46 to 6.72 for W and from −3.93 to −0.76 for O."]}, "run_times": {"this_property": ["Our DFT code, r²SCAN DFPT Γ-point phonons, permittivity and Born charges with their ground state (24 atoms, 3×3×3 k-mesh, 4×4×4 k-mesh for the field's response in a reduced basis): 18 min on 16 vCPUs (Intel Xeon)."]}}